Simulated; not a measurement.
{"material": "amorphous Hf₂₈La₂₈Al₂₄Ta₂₀ oxide", "family": "amorphous high-κ oxides", "design": {"base": "Hf", "second": "Al", "second_percent": 24, "third": "La", "third_percent": 28, "fourth": "Ta", "fourth_percent": 20, "nitrogen": 0}, "nominal_atomic_percent": {"Al": 8.45, "Hf": 9.86, "La": 9.86, "O": 64.79, "Ta": 7.04}, "method": "One cell of this glass, which learned potentials quenched from the melt and DFT then relaxed. One cell's values scatter about the glass's. Springs kept the hot anions from pairing. So fast a quench leaves more disorder than a real glass has, and the composition may really crystallise or unmix. VASP then calculated the cells in r²SCAN+rVV10 at one k-point, without spin. A cell counts as relaxed if no force is over 0.15 eV/Å. A learned potential proposes how the ions follow a strain or a field, and directions in which it slides are pinned. That can leave one cell's modulus a fifth too high. The moduli are Voigt's averages, an upper bound. Neighbours are counted within 1.32 times the cation's usual distance to its three nearest anions, and their means are over the cations. The mean bond length averages each kind of bond's median. The formation energy is from the elements' crystals and molecules, whose runs had their own cutoff and k-meshes, with no correction. The electrons' responses are plain r²SCAN's. The spectrum is of independent electrons on a finer mesh, with the empty bands raised by HSE06's shift. Tauc's line is fitted where α is 30,000 to 200,000 per cm, and no gap is given where it ends well below the cells' lowest transitions. The index is at 633 nm, from ε∞ in a finite field, with that spectrum's dispersion.", "check_against_measurements": {"summary": "Against measurements on dense films and bulk glasses of oxides and oxynitrides, this method's mean error, and its root-mean-square error in a change, were: density 1% low and 5% (45 cases); Young's modulus 18% low and 21% (29 cases); index 1% high and 3% (34 cases); dielectric constant κ 3% low and 37% (76 cases); Tauc gap 13% low and 23% (31 cases, and 1 with no value). Over amorphous materials of all sorts, they were 1% high and 2% for 50 bond lengths, and 1% high and 13% for 53 coordination numbers. No formation energy or thermal conductivity was compared.", "properties": {"density": {"bar": "met", "least_change_taken_as_resolved": "12%"}, "Young's modulus": {"bar": "missed, with an error in a change of 21% (23% among films), against a bar of 11% and 64% for predicting no change", "least_change_taken_as_resolved": "26%"}, "refractive index": {"bar": "missed, with an error in a change of 4.1% among films, against a bar of 3.5% and 19% for predicting no change", "least_change_taken_as_resolved": "7%"}, "dielectric constant κ": {"bar": "missed, with an error in a change of 37% (45% among films), against a bar of 15% and 90% for predicting no change", "least_change_taken_as_resolved": "57%"}, "Tauc gap": {"bar": "missed, with an error in a change of 23%, against a bar of 9% and 39% for predicting no change", "least_change_taken_as_resolved": "26%"}, "mean bond length": {"bar": "missed, with an error in a change of 2.7% among films, against a bar of 2% and 22% for predicting no change", "least_change_taken_as_resolved": "4%"}, "mean coordination number": {"bar": "missed, with an error in a change of 13% (15% among films), against a bar of 10% and 69% for predicting no change", "least_change_taken_as_resolved": "17%"}}}, "atoms_in_the_cell": {"Al": 9, "Hf": 10, "La": 10, "O": 66, "Ta": 7}, "density_g_per_cm3": 7.133, "youngs_modulus_gpa": 109.617, "mean_coordination": 6.111, "mean_bond_length_angstrom": 2.167, "formation_energy_ev_per_atom": -3.508, "static_dielectric_constant": 18.76, "refractive_index": 2.013, "tauc_gap_ev": 5.265, "bulk_modulus_gpa": 112.865, "shear_modulus_gpa": 40.959, "electronic_dielectric_constant": 3.937, "hse06_gap_between_levels_at_gamma_ev": 5.027, "failures": [], "structure_from_the_learned_potential": {"cubic_cell_side_angstrom": 11.054, "positions_angstrom": {"Al": [[9.955, 10.866, 4.244], [4.122, 10.462, 6.327], [9.146, 7.396, 4.66], [0.629, 4.204, 10.243], [1.304, 6.972, 3.774], [10.428, 10.613, 8.691], [4.804, 1.091, 8.932], [6.089, 7.864, 6.414], [1.473, 1.151, 10.783]], "Hf": [[5.699, 1.049, 3.851], [6.355, 6.229, 3.999], [2.879, 6.647, 6.374], [10.959, 8.51, 6.71], [8.912, 8.067, 9.921], [10.245, 5.295, 7.364], [7.199, 5.519, 8.801], [9.176, 2.98, 9.369], [7.789, 0.157, 10.036], [1.769, 3.73, 5.464]], "La": [[4.994, 8.543, 9.422], [7.795, 10.868, 6.492], [6.982, 9.499, 2.114], [7.333, 2.845, 1.251], [2.389, 10.489, 3.386], [8.512, 3.386, 4.861], [3.647, 4.17, 2.718], [3.84, 4.401, 9.361], [9.423, 6.003, 1.774], [0.026, 2.455, 2.16]], "O": [[9.129, 1.032, 5.183], [10.594, 7.091, 3.508], [7.241, 2.194, 3.375], [2.233, 5.613, 4.609], [0.715, 6.703, 7.721], [4.562, 10.733, 10.221], [2.391, 10.076, 6.048], [9.731, 6.934, 6.234], [5.682, 4.733, 7.642], [3.21, 7.39, 8.261], [5.475, 9.478, 6.756], [4.439, 2.502, 7.846], [10.964, 3.814, 8.667], [1.368, 7.798, 5.453], [6.356, 1.919, 5.866], [10.164, 4.1, 0.038], [5.494, 6.0, 9.963], [6.653, 7.392, 7.989], [10.879, 7.508, 10.388], [7.675, 6.51, 10.88], [1.715, 1.941, 6.493], [6.84, 10.564, 4.206], [0.945, 9.132, 8.52], [3.621, 0.11, 7.905], [7.478, 3.845, 9.962], [4.643, 6.494, 2.828], [9.091, 6.334, 8.786], [6.639, 0.5, 0.667], [2.668, 0.615, 0.938], [7.253, 7.787, 5.072], [6.496, 0.619, 8.592], [1.62, 2.901, 10.894], [6.287, 4.512, 5.022], [4.779, 6.921, 5.662], [4.8, 10.686, 2.364], [9.745, 10.13, 10.301], [3.894, 3.304, 5.028], [8.54, 4.109, 7.561], [1.714, 5.539, 9.933], [8.797, 1.708, 10.91], [2.673, 8.16, 3.148], [9.147, 8.46, 1.011], [0.43, 0.471, 3.715], [6.336, 4.822, 2.007], [9.245, 10.654, 2.574], [9.178, 0.958, 8.517], [2.649, 8.031, 10.902], [2.779, 4.764, 7.034], [7.11, 7.214, 2.261], [1.725, 6.097, 2.062], [4.87, 2.192, 2.136], [4.633, 2.201, 10.429], [10.894, 4.221, 5.759], [5.048, 8.038, 0.811], [0.096, 0.649, 0.678], [1.012, 0.614, 9.149], [11.003, 10.727, 6.904], [1.703, 3.169, 3.517], [0.822, 9.276, 1.809], [3.959, 5.527, 0.716], [7.24, 9.265, 10.22], [9.351, 9.158, 8.075], [8.4, 5.848, 3.997], [4.139, 0.415, 4.932], [9.722, 9.233, 5.032], [9.324, 3.704, 2.627]], "Ta": [[5.244, 3.376, 6.336], [5.951, 6.304, 0.852], [3.165, 7.214, 1.547], [4.569, 0.752, 0.755], [10.363, 9.98, 1.191], [1.705, 0.328, 7.296], [1.443, 7.458, 9.462]]}}, "structure_relaxed_by_dft": {"cubic_cell_side_angstrom": 11.014, "positions_angstrom": {"Al": [[9.9, 10.84, 4.228], [4.099, 10.402, 6.338], [9.087, 7.36, 4.636], [0.657, 4.191, 10.196], [1.286, 6.958, 3.732], [10.413, 10.546, 8.665], [4.788, 1.092, 8.926], [6.08, 7.836, 6.392], [1.497, 1.137, 10.751]], "Hf": [[5.669, 1.067, 3.875], [6.31, 6.211, 3.987], [2.859, 6.625, 6.319], [10.903, 8.485, 6.661], [8.869, 8.029, 9.872], [10.222, 5.277, 7.329], [7.19, 5.484, 8.763], [9.164, 2.958, 9.336], [7.785, 0.155, 10.021], [1.747, 3.706, 5.402]], "La": [[4.975, 8.526, 9.375], [7.775, 10.835, 6.494], [6.97, 9.468, 2.148], [7.29, 2.833, 1.255], [2.392, 10.449, 3.412], [8.466, 3.393, 4.866], [3.617, 4.168, 2.684], [3.84, 4.375, 9.333], [9.414, 5.964, 1.751], [10.989, 2.427, 2.116]], "O": [[9.105, 1.055, 5.182], [10.528, 7.077, 3.489], [7.237, 2.159, 3.379], [2.215, 5.59, 4.567], [0.739, 6.67, 7.658], [4.53, 10.701, 10.201], [2.38, 10.002, 6.049], [9.681, 6.906, 6.208], [5.666, 4.707, 7.615], [3.196, 7.401, 8.192], [5.462, 9.436, 6.77], [4.388, 2.488, 7.842], [10.941, 3.796, 8.631], [1.346, 7.776, 5.4], [6.303, 1.919, 5.867], [10.165, 4.109, 0.054], [5.481, 5.976, 9.918], [6.667, 7.358, 7.958], [10.838, 7.475, 10.341], [7.653, 6.489, 10.828], [1.692, 1.936, 6.447], [6.813, 10.533, 4.241], [0.902, 9.119, 8.488], [3.606, 0.104, 7.901], [7.47, 3.818, 9.941], [4.619, 6.497, 2.801], [9.086, 6.297, 8.752], [6.626, 0.486, 0.682], [2.659, 0.615, 0.978], [7.233, 7.778, 5.048], [6.483, 0.63, 8.588], [1.652, 2.888, 10.834], [6.203, 4.487, 4.985], [4.774, 6.907, 5.625], [4.791, 10.645, 2.394], [9.717, 10.072, 10.27], [3.853, 3.241, 4.951], [8.51, 4.099, 7.53], [1.733, 5.523, 9.877], [8.806, 1.709, 10.904], [2.693, 8.137, 3.163], [9.109, 8.422, 1.012], [0.42, 0.451, 3.681], [6.288, 4.806, 1.992], [9.204, 10.624, 2.556], [9.164, 0.949, 8.504], [2.648, 8.027, 10.827], [2.833, 4.722, 6.956], [7.083, 7.19, 2.255], [1.69, 6.105, 2.036], [4.856, 2.191, 2.158], [4.646, 2.204, 10.424], [10.839, 4.208, 5.715], [5.03, 8.034, 0.804], [0.114, 0.611, 0.654], [1.019, 0.609, 9.123], [10.944, 10.689, 6.865], [1.661, 3.156, 3.458], [0.859, 9.193, 1.79], [3.931, 5.54, 0.699], [7.206, 9.235, 10.188], [9.291, 9.133, 8.041], [8.342, 5.809, 3.994], [4.118, 0.407, 4.957], [9.672, 9.208, 5.009], [9.265, 3.695, 2.605]], "Ta": [[5.164, 3.368, 6.308], [5.924, 6.296, 0.844], [3.146, 7.224, 1.534], [4.559, 0.741, 0.787], [10.348, 9.916, 1.196], [1.687, 0.324, 7.271], [1.448, 7.432, 9.404]]}}, "run_times": ["melt and quench on the learned potential PET-MAD-S 1.6 (with VASP's single points, to correct its pressure), 6 runs (102 to 103 atoms): 7,547 to 12,021 s each on 4 vCPUs (AMD EPYC).", "r²SCAN+rVV10 relaxation in VASP, 6 runs (102 to 103 atoms): 660 to 2,427 s each on 16 vCPUs (AMD EPYC).", "r²SCAN response to a field in VASP, 4 runs (102 to 103 atoms): 1,476 to 4,335 s each on 16 vCPUs (AMD EPYC, Intel Xeon).", "r²SCAN+rVV10 force constants in VASP, 4 runs (102 to 103 atoms): 799 to 3,025 s each on 16 vCPUs (AMD EPYC, Intel Xeon).", "r²SCAN+rVV10 elastic constants in VASP, 6 runs (102 to 103 atoms): 898 to 3,458 s each on 16 vCPUs (AMD EPYC, Intel Xeon).", "HSE06 levels in VASP, 4 runs (102 to 103 atoms): 281 to 578 s each on 16 vCPUs (AMD EPYC).", "r²SCAN optical spectrum in VASP, 4 runs (102 to 103 atoms): 704 to 1,232 s each on 16 vCPUs (AMD EPYC, Intel Xeon)."]}